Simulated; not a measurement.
{"formula": "Na6VI8", "space_group": "Fm-3m", "property": "magnetic ground state among collinear orders", "method": {"name": "r²SCAN+U+rVV10 (U = 1 eV on V)", "program": "dft", "known_error": "On oxides and halides with a U in our tests, it told rightly whether a magnet has a net moment or is an antiferromagnet in 158 of 184, missed measured ordered moments by 0.3 μB on average, and gave an order to 10 of 11 that really have none. Its competing phases and elements may have used any of our builds. Put on one zero, their energies agreed within 0.13 meV per atom in nine of ten, but about one magnetic run in fifty ended in another state."}, "notes": ["The moments are spins alone, and a site's is that within a sphere whose radius is about 0.4 of its atom's shortest bond.", "The values with spin–orbit coupling rest on a further run, with no atom moved and the spins started along c. All the others leave it out.", "In our tests on five chlorides and bromides, the gap in r²SCAN with a U was up to 1.5 eV too narrow."], "caution": "Some of these results are doubtful; see the notes after them.", "values": {"magnetic_order": "antiferromagnetic", "kind_of_order_is_decided_in_this_method": false, "net_moment_μB_per_formula_unit": 0.0, "site_moments_μB": {"V": [2.73, -2.73]}, "with_spin_orbit": {"sizes_of_spin_moments_μB": {"V": 2.73}}, "without_it_on_the_same_k_points": {"sizes_of_spin_moments_μB": {"V": 2.73}}, "list_of_orders": [{"order": "the ground state's order (spins opposed in 2/3 of the V–V pairs at 8.95 Å)", "energy_meV_per_magnetic_atom": -0.3}, {"order": "spins opposed in half of the V–V pairs at 8.95 Å", "energy_meV_per_magnetic_atom": -0.3}, {"order": "parallel spins", "energy_meV_per_magnetic_atom": 0}, {"order": "no moments", "energy_meV_per_magnetic_atom": 3562}]}, "structure": {"cell": {"a": 12.659}, "sites": [["Na", "24d", 0, 0.25, 0.25], ["V", "4a", 0, 0, 0], ["I", "8c", 0.25, 0.25, 0.25], ["I", "24e", 0.2308, 0, 0]], "relaxed_in": "r²SCAN+U+rVV10 (U = 1 eV on V)", "starting_structure": "a calculated one, made by putting other elements into a structure from the Materials Project or the Crystallography Open Database and relaxing it with the learned potential PET-OMat"}, "ground_state": {"method": "r²SCAN+U+rVV10", "program": "dft", "energy_above_hull_meV_per_atom": 15}, "notes_on_the_results": {"notes": ["By their coarse meshes of k-points, the list's energies can be several meV off.", "The magnetic order is undecided, since the lowest states are too close to rank with confidence. One of them has a net moment of 3.0 μB per formula unit, and the values are for another. Spins are opposed in 2/3 of the V–V pairs at 8.95 Å and in none at 12.66 Å. The spins form alternating (100) layers, 6.3 Å apart. With its spins parallel, the net moment is 3.00 μB per formula unit, which counts the spin outside the spheres too. The spins lie 9.0 Å or more apart and hardly couple, so they would be paramagnetic at all but the lowest temperatures.", "This is the lowest state found from four collinear starts. The list's distances and energies, per V, are from rougher runs with fewer k-points, on the structure relaxed from parallel spins. With the full k-points, and relaxed only where that promised a gain, this state lies 0.3 meV per V below parallel spins. Relaxing this order promised next to no gain, so its structure is the one to which the parallel start relaxed. The gap depends on the order: in r²SCAN+U+rVV10 and on the same k-points, another state, with a net moment of 3.0 μB per formula unit, has a gap that is 0.08 eV narrower. In the rougher runs, an opposed order at −0.3 meV per V has a gap in r²SCAN+U+rVV10 that is 0.13 eV wider than parallel spins'. In the list, the state at +3562 is a metal."]}}